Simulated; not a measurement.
{"formula": "Ba(IO3)2·H2O", "space_group": "C2/c", "property": "the elastic constants, and the bulk, shear and Young's moduli", "method": {"name": "small strains, starting from the crystal as relaxed in PBE", "program": "our DFT code", "run_in": "PBE", "as_run": ["Our DFT code strained the relaxed crystal, in PBE."], "in_general": "The cell is strained slightly along each independent direction, its atoms are relaxed, and the elastic constants are read from the stresses, in the ground state's own method and magnetic order. The moduli are Hill's means for a dense polycrystal at 0 K. They say how a perfect crystal gives at first, and nothing of when it yields or breaks. Our DFT code, VASP or ABINIT gives the forces and stresses, and our own scripts fit the constants to them. Outside our DFT code they also relax the atoms, and they correct VASP's stress for its cutoff."}, "notes": ["Our DFT code strained the relaxed crystal, in PBE."], "caution": "Some of these results are doubtful; see the notes after them.", "values": {"bulk_modulus_in_GPa": null, "shear_modulus_in_GPa": null, "Young's_modulus_in_GPa": null}, "structure": {"cell": {"a": 13.623, "b": 8.248, "c": 9.115, "beta": 131.78}, "sites": [["Ba", "4e", 0, 0.1442, 0.25], ["H", "8f", 0.0314, 0.2523, 0.8619], ["I", "8f", 0.1831, 0.4706, 0.6922], ["O", "4e", 0, 0.8168, 0.25], ["O", "8f", 0.0825, 0.3427, 0.0844], ["O", "8f", 0.1515, 0.0546, 0.6356], ["O", "8f", 0.1803, 0.4086, 0.4966]], "relaxed_in": "PBE", "starting_structure": "a measured one from the Crystallography Open Database"}, "notes_on_the_results": {"notes": ["Stiffness: a strain of about 1% moves atoms by up to 0.29 Å, too far for the stresses to be taken as linear in it, so there are no reliable elastic constants. The crystal is very soft along that motion, or unstable. Atoms of the site O1 move furthest, one of them roughly along [101], under the strain ε₅ = +1.5%, ε₆ = −1.5% (x along a and y in the plane of a and b).", "A linear fit to the stresses all the same gives, in GPa, C₁₁ = 31.1, C₁₂ = 13.3, C₁₃ = 17.0, C₂₂ = 37.3, C₂₃ = 22.8, C₃₃ = 74.7, C₄₄ = 9.8, C₅₅ = 8.6, C₆₆ = −9.1, C₁₅ = 0.2, C₂₅ = −2.7, C₃₅ = 2.3, C₄₆ = 7.9 (atoms relaxed under strains of about 1%, x along a and y in the plane of a and b). By those the crystal would be mechanically unstable. These numbers may be far off, and don't count as results."]}, "run_times": {"this_calculation": ["Our DFT code, PBE relaxation in a fixed cell for the elastic constants, 8 runs (24 atoms, 60 k-points): from 11 s (7 steps) to 37 s (9 steps) on 16 vCPUs, summing to 2.6 min."]}}